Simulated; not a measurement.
{"formula": "Ba3Mg2Sb4", "space_group": "C2/m", "property": "relaxed structure and formation energy", "method": {"name": "r²SCAN+rVV10", "program": "dft", "known_error": "On compounds with a large volume per atom in our tests, it missed measured formation enthalpies by 0.06 eV per atom and volumes by 1.7% on average. Its competing phases and elements may have used one too. Put on one zero, their energies agreed within 0.13 meV per atom in nine of ten, but about one magnetic run in fifty ended in another state."}, "notes": ["A learned potential took the relaxation's first steps, and DFT finished it. No distortion of lower symmetry was looked for, except any that an order of spins or orbitals brings, so the crystal may be unstable against one.", "The values with spin–orbit coupling rest on a further run, with no atom moved. All the others leave it out.", "The hull is built from a list of measured and predicted phases of these elements, in the same method. Most of those were relaxed by a learned potential and then loosely by DFT, which in a few left the potential's cell as it was.", "A label such as Ba1 counts that element's sites, in the structure's order.", "The formation energy is relative to bcc Ba, hcp Mg and rhombohedral Sb.", "Our list of phases has no other structure of this formula, so none was compared."], "caution": "Some of these results are doubtful; see the notes after them.", "values": {"formation_energy_eV_per_atom": -1.076, "energy_above_hull_meV_per_atom": 0, "cohesive_energy_eV_per_atom": 3.46, "band_gap_eV": 0.0, "states_at_fermi_level_per_eV_per_atom": 0.1, "unenhanced_sommerfeld_coefficient_mJ_per_K2_per_mol_of_atoms": 0.23, "density_g_per_cm3": 4.98, "volume_Å3_per_atom": 35.11, "magnetic_order": "none", "formation_energy_with_spin_orbit_eV_per_atom": -1.078, "band_gap_with_spin_orbit_eV": 0.0, "states_at_fermi_level_with_spin_orbit_per_eV_per_atom": 0.1, "dimensions_of_bonding": 3, "is_polar": false, "nearest_neighbours_Å": {"Sb–Sb": 2.84, "Mg–Sb": 2.87, "Ba–Sb": 3.47}, "neighbours": {"Ba1": "6 Sb (2 at 3.47 and 4 at 3.48 Å) [octahedron]", "Ba2": "7 Sb (3 at 3.60, 2 at 3.64 and 2 at 3.72 Å) and 3 Mg (1 at 3.81 and 2 at 3.83 Å)", "Mg": "4 Sb (1 at 2.87, 2 at 2.89 and 1 at 2.98 Å), 2 Mg at 3.51 Å and 3 Ba (1 at 3.81 and 2 at 3.83 Å)", "Sb1": "3 Mg (1 at 2.87 and 2 at 2.89 Å) and 4 Ba (1 at 3.47 and 3 at 3.60 Å)", "Sb2": "1 Sb at 2.84 Å, 1 Mg at 2.98 Å and 6 Ba (2 at 3.48, 2 at 3.64 and 2 at 3.72 Å)"}, "lowest_mixture_of_other_formulas": [{"formula": "BaMg2Sb2", "space_group": "P-3m1", "share_of_atoms": 0.556, "formation_energy_eV_per_atom": -0.958, "structure_is_from": "the Materials Project"}, {"formula": "Ba5Sb4", "space_group": "Cmce", "share_of_atoms": 0.25, "formation_energy_eV_per_atom": -1.316, "structure_is_from": "the Materials Project"}, {"formula": "Ba3Sb4", "space_group": "Fdd2", "share_of_atoms": 0.194, "formation_energy_eV_per_atom": -1.104, "structure_is_by_analogy": true}], "energy_above_that_mixture_meV_per_atom": 0}, "structure": {"cell": {"a": 18.062, "b": 4.847, "c": 7.8, "beta": 112.28}, "sites": [["Ba", "2a", 0, 0, 0], ["Ba", "4i", 0.1403, 0, 0.5727], ["Mg", "4i", 0.3234, 0, 0.024], ["Sb", "4i", 0.2076, 0, 0.1935], ["Sb", "4i", 0.4892, 0, 0.3102]], "relaxed_in": "r²SCAN+rVV10", "before_relaxation": {"source": "a calculated one from the Open Quantum Materials Database", "space_group": "C2/m", "cell": {"a": 18.221, "b": 4.878, "c": 7.891, "beta": 112.12}, "sites": [["Ba", "2a", 0, 0, 0], ["Ba", "4i", 0.1407, 0, 0.5756], ["Mg", "4i", 0.3236, 0, 0.0249], ["Sb", "4i", 0.2071, 0, 0.1939], ["Sb", "4i", 0.4898, 0, 0.31]]}}, "notes_on_the_results": {"notes": ["The states at the Fermi level are averaged over about 0.1 eV. Its bands overlap so little that this average may be what gives it most of them, so they and the Sommerfeld coefficient are only rough.", "The relaxed crystal is itself among the listed phases, one from OQMD.", "No moments survive from a start with parallel spins.", "It has no gap, as the valence and conduction bands overlap, by at least 0.11 eV.", "With spin–orbit coupling it has no gap, as the valence and conduction bands overlap by at least 0.05 eV. Without it there is none, as they overlap by at least 0.11 eV. The two overlaps come from different k-points, so a change in them needn't all be the coupling's.", "Its bands, in r²SCAN+rVV10, touch or overlap only slightly, and that functional can close a real gap."]}, "run_times": {"relaxation_and_ground_state": ["The learned potential PET-MAD, first guess at the structure, which DFT may not use (9 atoms): 15 s on 4 vCPUs (AMD EPYC).", "r²SCAN+rVV10 single point (9 atoms, 36 k-points, spin-polarised): 13 s on 4 vCPUs (AMD EPYC).", "r²SCAN+rVV10 single point, 2 runs (9 atoms, 135 k-points, light settings): 5 s and 9 s (spin-polarised) on 16 vCPUs (AMD EPYC).", "r²SCAN+rVV10 relaxation, 3 runs (9 atoms): from 11 s (60 k-points, 6 steps) to 17 s (135 k-points, 5 steps) on 16 vCPUs (AMD EPYC), summing to 44 s.", "r²SCAN+rVV10 single point with band energies, 3 runs (9 atoms, 160 k-points): from 11 s (bands at 47 k-points) to 17 s (bands at 238 k-points) on 16 vCPUs (AMD EPYC), summing to 39 s.", "r²SCAN+rVV10 single point with density of states (9 atoms, 72 k-points, 576-point k-mesh for the density of states): 16 s on 16 vCPUs (AMD EPYC).", "r²SCAN+rVV10+SOC single point with density of states (9 atoms, 72 k-points, 576-point k-mesh for the density of states): 2.5 min on 16 vCPUs (AMD EPYC).", "r²SCAN+rVV10+SOC single point with band energies (9 atoms, 72 k-points, bands at 14 k-points): 18 s on 16 vCPUs (AMD EPYC).", "Together these used 77 vCPU-minutes."]}}